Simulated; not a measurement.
{"formula": "Cs4RbAu2H", "space_group": "C2/m", "property": "electric field gradients and quadrupole couplings", "method": {"name": "r²SCAN", "program": "dft", "known_error": "These runs use's own PAW data, which differ from the ground state's."}, "notes": ["The gradients are for atoms at rest. Vzz is the tensor's principal value of largest size. A coupling is the size of eQVzz/h, for the isotope's tabulated quadrupole moment Q (Stone, IAEA, INDC(NDS)-0833, 2021). A site's number counts its element's sites in the structure's order.", "Spin–orbit coupling is left out, which can move the gradients at and beside Au. In our tests it moved some heavy elements' by next to nothing, and Bi's in Bi₂Se₃ by over half.", "Our tests had no ²H."], "caution": "Some of these results are doubtful; see the notes after them.", "values": {"sites": {"Cs1": {"Vzz_1e21_V_per_m2": 4.79, "asymmetry": 0.35, "isotope": "133Cs", "quadrupole_coupling_size_MHz": 0.397, "highest_NQR_line_MHz": 0.084}, "Cs2": {"Vzz_1e21_V_per_m2": 5.04, "asymmetry": 0.57, "isotope": "133Cs", "quadrupole_coupling_size_MHz": 0.418, "highest_NQR_line_MHz": 0.087}, "Rb": {"Vzz_1e21_V_per_m2": 2.27, "asymmetry": 0.03, "isotope": "87Rb", "quadrupole_coupling_size_MHz": 7.31, "highest_NQR_line_MHz": 3.66}, "Au": {"Vzz_1e21_V_per_m2": -5.08, "asymmetry": 0.11, "Vzz_axis": "towards a neighbouring Cs", "isotope": "197Au", "quadrupole_coupling_size_MHz": 67.2, "highest_NQR_line_MHz": 33.7}, "H": {"Vzz_1e21_V_per_m2": 0.02}}}, "structure": {"cell": {"a": 16.209, "b": 4.67, "c": 12.526, "beta": 121.79}, "sites": [["Cs", "4i", 0.106, 0, 0.4307], ["Cs", "4i", 0.3174, 0, 0.2252], ["Rb", "2a", 0, 0, 0], ["Au", "4i", 0.3352, 0, 0.7393], ["H", "2d", 0, 0.5, 0.5]], "relaxed_in": "r²SCAN", "starting_structure": "a calculated one from the Alexandria database"}, "ground_state": {"method": "r²SCAN", "program": "dft", "energy_above_hull_meV_per_atom": 49, "magnetic_order": "none"}, "notes_on_the_results": {"notes": ["By Löwdin's projections in the DFT code, Au's d orbitals hold 9.84 electrons, and dxy + dx²−y² − (dxz + dyz)/2 − dz² is −0.01, with z along the axis of Vzz. These counts move charge from anions to cations, so they compare only between sites with like neighbours, and to about 0.03 electron. A positive imbalance makes Vzz more positive, but uneven p orbitals, which aren't counted, often outweigh it.", "The gradient at Au is less sure than the known error says. Those of linear gold(I) were 11 to 38% too small, and those of square-planar gold(III) up to 1.9 mm/s off, most of all where the measured one is near zero.", "At Cs1, Cs2, Rb and H, a coarser mesh of k-points may change the gradient by up to a quarter, or by 0.04 × 10²¹ V/m² where it is small.", "At H the asymmetry comes out as 0.25, and 2H's coupling and highest NQR line as 0.0015 and 0.0012 MHz. Only Vzz is given as a value, and it shows only that the gradient is near zero, since in a metal so small a one may be mostly the k-mesh's noise."]}, "run_times": {"this_property": ["r²SCAN single point with electric field gradients (8 atoms, 1,080 k-points): 18 s on 16 vCPUs (AMD EPYC).", "r²SCAN single point with electric field gradients on a coarser k-mesh as a check (8 atoms, 480 k-points): 92 s on 4 vCPUs (Intel Xeon).", "r²SCAN single point (8 atoms, 240 k-points): 11 s on 16 vCPUs (Intel Xeon).", "Together these used 14 vCPU-minutes."]}}